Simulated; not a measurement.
{"formula": "C17H14ClFN2O", "space_group": "P-1", "property": "Bader charges", "method": {"name": "r²SCAN+rVV10, with Bader's analysis of the density", "program": "our DFT code", "known_error": "In our tests on over 100 crystals, our DFT code's and VASP's mean charges of an element differed by 0.01 e in the median, and by about 0.3 e at most, in perchlorates, where our DFT code's match a calculation with all the electrons."}, "notes": ["Sites are numbered by element in the order of the structure's list, and are given only where an element's atoms differ by 0.05 e or more.", "A Bader charge is not an oxidation state: in a salt it's usually smaller, and in an alloy it also counts how the atoms share the space.", "Our own script averages the atoms' charges, and gives any maximum of the density on a bond between two like atoms of a non-metal or metalloid to those atoms.", "The remaining notes are on the crystal's structure and ground state.", "In a crystal of molecules, the gap in r²SCAN+rVV10 was typically 35 to 45% narrower than by G₀W₀ in our tests."], "structure": {"cell": {"a": 7.834, "b": 9.519, "c": 10.489, "alpha": 71.24, "beta": 73.47, "gamma": 78.96}, "sites": [["C", "2i", 0.021, 0.164, 0.0961], ["C", "2i", 0.0236, 0.4289, 0.7269], ["C", "2i", 0.0445, 1.0027, 0.321], ["C", "2i", 0.051, 0.41, 0.2992], ["C", "2i", 0.0983, 0.0689, 0.6719], ["C", "2i", 0.1028, 0.1216, 0.2069], ["C", "2i", 0.1201, 0.9072, 0.8997], ["C", "2i", 0.1802, 0.0212, 0.7819], ["C", "2i", 0.2465, 0.2088, 0.2039], ["C", "2i", 0.3526, 0.3874, 0.9908], ["C", "2i", 0.3443, 0.546, 0.3708], ["C", "2i", 0.3675, 0.6026, 0.7787], ["C", "2i", 0.3986, 0.229, 0.072], ["C", "2i", 0.4134, 0.4029, 0.4337], ["C", "2i", 0.4204, 0.6113, 0.2329], ["C", "2i", 0.4346, 0.4583, 0.8466], ["C", "2i", 0.4425, 0.6716, 0.6412], ["H", "2i", 0.0644, 0.2562, 0.006], ["H", "2i", 0.0477, 0.3987, 0.6311], ["H", "2i", 0.0639, 0.6449, 0.1893], ["H", "2i", 0.1081, 0.966, 0.4072], ["H", "2i", 0.1435, 0.1594, 0.5811], ["H", "2i", 0.1521, 0.4164, 0.7534], ["H", "2i", 0.1827, 0.8742, 0.9862], ["H", "2i", 0.2335, 0.607, 0.4276], ["H", "2i", 0.2945, 0.1617, 0.2985], ["H", "2i", 0.2526, 0.6578, 0.8367], ["H", "2i", 0.3571, 0.3506, 0.5421], ["H", "2i", 0.4067, 0.1475, 0.0172], ["H", "2i", 0.3859, 0.7822, 0.5916], ["H", "2i", 0.5289, 0.2195, 0.0948], ["O", "2i", -0.0058, 0.6838, 0.5886], ["N", "2i", 0.1723, 0.3667, 0.1932], ["N", "2i", 0.2293, 0.4613, 0.0636], ["Cl", "2i", 0.3643, 0.1054, 0.7727], ["F", "2i", 0.348, 0.7498, 0.1734]], "relaxed_in": "r²SCAN+rVV10", "starting_structure": "a measured one from the Crystallography Open Database"}, "values": {"mean_charges_e": {"C": 0.16, "H": 0.07, "O": -1.24, "N": -0.81, "Cl": -0.27, "F": -0.69}, "charges_of_unlike_sites_e": {"C1": -0.04, "C2": -0.04, "C3": -0.01, "C4": 1.49, "C5": 0.01, "C6": -0.01, "C7": 0.0, "C8": 0.01, "C9": 0.34, "C10": 0.64, "C11": 0.0, "C12": -0.04, "C13": 0.0, "C14": -0.02, "C15": 0.45, "C16": 0.02, "C17": -0.02, "H1": 0.06, "H2": 0.06, "H3": 0.06, "H4": 0.07, "H5": 0.11, "H6": 0.05, "H7": 0.08, "H8": 0.13, "H9": 0.06, "H10": 0.09, "H11": 0.07, "H12": 0.07, "H13": 0.06, "H14": 0.06, "N1": -0.85, "N2": -0.78}, "mean_basin_volumes_Å3": {"C": 9.8, "H": 6.3, "O": 18.2, "N": 12.5, "Cl": 30.0, "F": 15.4}}, "ground_state": {"method": "r²SCAN+rVV10", "program": "our DFT code", "energy_above_hull_meV_per_atom": 278, "magnetic_order": "none"}, "notes_on_the_results": {"notes": ["The basins leave out 3% of the cell, where the density is under 0.001 electrons per bohr³.", "The remaining notes are on the crystal's structure and ground state.", "Its volume ends 9% smaller than in the measured structure from which it began. The calculation leaves out thermal and zero-point expansion."]}, "run_times": {"this_property": ["Our DFT code, r²SCAN+rVV10 single point with Bader charges (72 atoms, 60 k-points): 74 s on 16 vCPUs (Intel Xeon)."]}}